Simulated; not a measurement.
{"formula": "LaCuO2", "space_group": "R-3m", "property": "surface energy and band edges", "of": {"face": "(0 1 -1 2)", "termination": "O, with LaCu at 0.66 Å beneath it as cut"}, "method": {"name": "r²SCAN on a slab, with HSE06 for the band edges that are marked so", "program": "dft", "known_error": "In our tests on ten faces, ionisation energies were on average 0.4 eV off in HSE06 and 0.8 in r²SCAN, and up to 1.1 and 1.7 too low (MgO), and seven faces' affinities 0.3 and 0.4 eV off on average, and up to 0.9 and 1.2; the surface energy is untested."}, "notes": ["The band edges are the crystal's own, and leave out the face's states in the gap.", "The cut breaks 8.6 La–O (2.45 Å) bonds per nm², for the two new faces together.", "The slab is bare and stoichiometric. A learned potential (PET-OMat) chose its cut and starting positions, from which r²SCAN relaxed it, with its middle held. A reconstruction may have been missed.", "The remaining notes are on the crystal's structure and ground state.", "r²SCAN binds monovalent Cu in oxides too weakly against divalent Cu and the metal, by about 0.1 eV for each Cu atom in our test against measurement. So it makes Cu₂O unstable against CuO and Cu, though the real one is stable.", "r²SCAN puts Cu's and Ag's filled d levels too high, so such a compound's gap is typically 0.8 to 1.5 eV too narrow, and can close."], "structure": {"cell": {"a": 3.852, "c": 16.89}, "sites": [["La", "3a", 0, 0, 0], ["Cu", "3b", 0, 0, 0.5], ["O", "6c", 0, 0, 0.3937]], "relaxed_in": "r²SCAN", "starting_structure": "a measured one from the Crystallography Open Database", "slab": {"atoms": 28, "thickness_A": 21.7, "surface_cell": {"a": 3.85, "b": 6.05, "gamma": 90.0}}}, "values": {"surface_energy_J_per_m2": 0.6, "ionisation_energy_eV": 4.46, "electron_affinity_eV": 1.72, "ionisation_energy_hse06_eV": 5.3, "electron_affinity_hse06_eV": 1.44, "gap_at_face_eV": 2.39, "filled_surface_states_above_valence_top_eV": 0.34, "tensile_surface_stress_averaged_over_directions_N_per_m": 0.3, "outer_atoms_move_out_from_slab_middle_A": {"O": -0.21}}, "ground_state": {"method": "r²SCAN", "program": "dft", "energy_above_hull_meV_per_atom": 19, "magnetic_order": "none"}, "run_times": {"this_property": ["The learned potential PET-OMat, first guess at the structure, which DFT may not use (4 atoms): 11 s on 4 vCPUs (AMD EPYC).", "The learned potential PET-OMat, screening and relaxations of candidate slabs, 3 runs (at most 128 atoms): from 30 s (1 face) to 2.8 min (12 faces) on 16 vCPUs, summing to 4.9 min.", "r²SCAN relaxation in a fixed cell, 6 runs (cell with vacuum): from 25 s (20 atoms, 15 k-points, 4 steps) to 18 min (88 atoms, 6 k-points, 5 steps) on 16 vCPUs (AMD EPYC), summing to 25 min.", "r²SCAN single point, 7 runs: from 2 s (4 atoms, 156 k-points) to 28 s (28 atoms, 12 k-points, cell with vacuum) on 4 vCPUs (AMD EPYC), summing to 81 s.", "r²SCAN single point, 5 runs (cell with vacuum): from 31 s (28 atoms, 24 k-points) to 2.4 min (88 atoms, 6 k-points) on 16 vCPUs (AMD EPYC), summing to 5.4 min.", "r²SCAN single point with band energies, 3 runs (cell with vacuum): from 35 s (28 atoms, 24 k-points, bands at 26 k-points) to 9.7 min (88 atoms, 6 k-points, bands at 17 k-points) on 16 vCPUs, summing to 12 min.", "r²SCAN single point with band energies, 2 runs (4 atoms, bands at 1 k-point): 1 s (108 k-points) and 2 s (196 k-points) on 4 vCPUs (AMD EPYC).", "HSE06 single point with band energies (4 atoms, 196 k-points, bands at 1 k-point): 13 s on 16 vCPUs (AMD EPYC).", "HSE06 single point, 2 runs (cell with vacuum): 3.1 min (20 atoms, 8 k-points) and 3.9 min (28 atoms, 4 k-points) on 16 vCPUs.", "HSE06 single point (56 atoms, 4 k-points, cell with vacuum): 70 min on 32 vCPUs (Intel Xeon).", "Together these used 52 vCPU-hours.", "These runs were for 3 cuts of its faces together."]}}